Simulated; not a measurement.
{"formula": "InV2Cl6", "space_group": "P-31m", "property": "magnetic ground state among collinear orders", "method": {"name": "r²SCAN+U+rVV10 (U = 1 eV on V)", "program": "dft", "known_error": "On oxides and halides with a U in our tests, it told rightly whether a magnet has a net moment or is an antiferromagnet in 158 of 184, missed measured ordered moments by 0.3 μB on average, and gave an order to 10 of 11 that really have none. Its competing phases and elements may have used any of our builds. Put on one zero, their energies agreed within 0.13 meV per atom in nine of ten, but about one magnetic run in fifty ended in another state."}, "notes": ["The moments are spins alone, and a site's is that within a sphere whose radius is about 0.4 of its atom's shortest bond.", "Moments that are too large can reverse the polarisation's sign, as they do in iron."], "caution": "Some of these results are doubtful; see the notes after them.", "values": {"magnetic_order": "ferromagnetic", "kind_of_order_is_decided_in_this_method": true, "net_moment_μB_per_formula_unit": 5.03, "magnetisation_T": 0.28, "site_moments_μB": {"In": -0.25, "V": 2.39, "Cl": -0.04}, "spin_polarisation_at_fermi_level_percent": -3, "list_of_orders": [{"order": "parallel spins", "energy_meV_per_magnetic_atom": 0}, {"order": "spins opposed in none of the V–V pairs at 3.68 Å and half at 5.98 Å", "energy_meV_per_magnetic_atom": 31}, {"order": "spins opposed in 2/3 of the V–V pairs at 3.68 Å and none at 5.98 Å", "energy_meV_per_magnetic_atom": 36}, {"order": "spins opposed in none of the V–V pairs at 3.68 Å and all at 5.98 Å", "energy_meV_per_magnetic_atom": 38}, {"order": "spins opposed in all of the V–V pairs at 3.68 Å and none at 5.98 Å", "energy_meV_per_magnetic_atom": 62}]}, "structure": {"cell": {"a": 6.381, "c": 5.977}, "sites": [["In", "1a", 0, 0, 0], ["V", "2d", "1/3", "2/3", 0.5], ["Cl", "6k", 0.3654, 0, 0.2658]], "relaxed_in": "r²SCAN+U+rVV10 (U = 1 eV on V)", "starting_structure": "a calculated one from the Alexandria database"}, "ground_state": {"method": "r²SCAN+U+rVV10", "program": "dft", "energy_above_hull_meV_per_atom": 81}, "notes_on_the_results": {"notes": ["By their coarse meshes of k-points, the list's energies can be several meV off.", "The polarisation is averaged over about 0.1 eV, and is negative since it favours the minority spin.", "This is the lowest state found from 15 collinear starts. The list's distances and energies, per V, are from rougher runs with fewer k-points, on the structure relaxed from parallel spins. With the two compared states relaxed and with the full k-points, the best other state (spins opposed in 2/3 of the pairs at 3.68 Å and none at 5.98 Å) lies 29 meV per V higher. The list leaves out further states, from +43 up.", "The electrons with a U may settle in several states, and this is the lowest that a search found in this cell. A run that starts from free atoms' orbitals, with high parallel spins, ends instead in another metallic state. That lies 7 meV per atom above the lowest state that a search of the orbitals finds, with both on a starting guess that a learned potential had relaxed and DFT hadn't.", "It isn't a half-metal: the minority spin has a gap of 2.98 eV, but the Fermi level lies 0.13 eV below it.", "The crystal comes out as a metal with its U, which suits insulators: a U favours moments, and an order of charges or orbitals that would open a gap can be missed."]}}